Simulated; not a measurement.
{"formula": "In3Te", "space_group": "P6_3/mmc", "property": "optical response and colour of a metal", "method": {"name": "r²SCAN+rVV10", "program": "dft", "known_error": "In our tests on 21 metals, its reflectance near 633 nm missed the measured one by 4 percentage points in the median, but by 19 to 28 in copper, TiN and AuAl₂, and in an earlier test by 38 in VN."}, "notes": ["The spectrum is that of independent particles, without local fields or spin–orbit coupling. The free electrons' damping isn't calculated, but taken as 0.1 eV. The transitions between bands are smeared by 0.1 eV, and their lifetimes, which would smooth peaks and dips, are left out.", "A reflectance is a flat surface's at normal incidence, and the colour is that of its mirror reflection in daylight. They and ε are means over polarisations. The film is free-standing and has that mean ε, and the sunlight is AM1.5G. The sphere is far smaller than the wavelength, and a value for a range is a mean over photon energy.", "The lowest plasmon is taken as the first energy at which ε₁ rises through zero with an ε₂ under 2, or under 5 if that zero is sharp. The strongest peak of energy loss can lie far higher. Over 8 eV ε₁ often grazes zero, so the plasmon can be many eV wide, and another zero could have counted. Its energy hasn't been tested against measurement."], "structure": {"cell": {"a": 6.65, "c": 5.987}, "sites": [["In", "6h", 0.8334, 0.6668, 0.25], ["Te", "2c", "1/3", "2/3", 0.25]], "relaxed_in": "r²SCAN+rVV10", "starting_structure": "a calculated one from the Alexandria database"}, "values": {"unscreened_plasma_energy_of_free_electrons_eV": 4.97, "least_unscreened_plasma_energy_over_polarisations_eV": 4.6, "polarisation_of_plasmon_and_onset": "along c", "lowest_plasmon_eV": 11.67, "interband_onset_eV": null, "reflectance_percent": {"450 nm": 69, "550 nm": 69, "633 nm": 69, "650 nm": 69}, "permittivity_at_633_nm": {"ε1": -16, "ε2": 37}, "interband_ε2": {"0.5 eV": 60, "0.75 eV": 47, "1 eV": 39, "1.25 eV": 41, "1.5 eV": 45, "2 eV": 34, "3 eV": 16, "5 eV": 3.6}, "plasmonic_quality_−ε1/ε2_at_633_nm": 0.44, "colour_CIELAB": {"L*": 86, "a*": 0, "b*": 0, "C*": 0}, "sunlight_absorbed_by_an_opaque_piece_percent": 31, "daylight_through_a_10_nm_film_percent": 12, "width_of_hyperbolic_range_eV": 0.0, "absorption_of_a_small_sphere_in_water_um2_per_um3": {"400 to 700 nm": 9.6, "700 to 1350 nm": 3.5}, "mean_interband_ε2_from_800_to_2500_nm": 45}, "ground_state": {"method": "r²SCAN+rVV10", "program": "dft", "energy_above_hull_meV_per_atom": 169, "magnetic_order": "none"}, "notes_on_the_results": {"notes": ["The free electrons' plasma energy is 4.97 eV (4.6 across c and 5.6 along c). The plasmon is given for light polarised along c, where the crystal conducts best. With the transitions between bands, the lowest plasmon lies at 11.67 eV, where that polarisation's ε₁ rises through zero and ε₂, with the free electrons' part, is 0.45.", "Up to 8 eV, the mean ε₂ of the transitions between bands has a local peak of 47 at 1.6 eV. For light polarised along c, the ε₂ of the transitions between bands is already over 1 at 0.3 eV, the lowest energy that is looked at, so no onset is given. A clear window, in which it stays under 1 just above the plasmon, is looked for only where the plasmon lies under 5 eV.", "At 633 nm, by axis, ε is −23 + 44i across c and −2.5 + 21i along c. Depending on the polarisation, it reflects 75% across c and 57% along c, a contrast of 18 points.", "The absorption of a small sphere of it in water has no strong, clear peak between 0.5 and 5 eV, but rises to 87 μm² per μm³ by 5 eV. The sphere's plasmon needs ε₁ near −3.5 and a small ε₂.", "From 0.81 eV to 1.61 eV, ε₁ is negative for one polarisation and positive for another. But to count as hyperbolic it has to be larger in size than ε₂ in both, and no such range is 0.05 eV wide. Within that stretch it comes nearest at 1.20 eV, where ε is 19 + 51i across c and −21 + 20i along c."]}, "run_times": {"this_property": ["r²SCAN+rVV10 single point with independent-particle optics (8 atoms, 392 k-points, 120 bands, k·p interpolation between the k-points): 1.8 min on 4 vCPUs (Intel Xeon)."]}}